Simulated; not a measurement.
{"what": "The least recoil energy that knocks F off a surface, as in sputtering and in the ion step of plasma atomic layer etching", "surface": "bare Mo(100), then modified (added F: 1 in the cell, or 1.3 per nm²)", "kick": "It's given to the F atom, along the outward normal.", "series": "Other records change the material, its ending, the modifier, its coverage, the kicked atoms or the angle.", "method": "Born–Oppenheimer molecular dynamics in plane-wave PAW DFT, with r²SCAN in VASP, a cutoff of 400 eV and no dipole correction. It has a shifted 2×2 mesh, Gaussian smearing of 0.2 eV, whose free energy it follows, and the PAW files F and Mo.", "search": "The kicked atoms are given one common velocity, and the rest start still, at 0 K. Velocity Verlet moves them on VASP's forces, with no thermostat and a time step that keeps each move under about 0.1 Å. As bonds stretch, the electrons are solved again from spin-polarised starts, and a lower state is taken. A trial near the threshold then goes back to about where that state became the lower. The energy that it still gains is added to the outward motion of the kicked atoms and their ligands. A trial ends once the leading atom has turned back, or has come clear, with whatever it carries, by 2.5 Å more than the covalent radii's sum and at least 4 Å, or by 0.8 Å less once it's over the whole slab and pulled by under 0.2 eV/Å. One that does neither in 1.6 ps or 700 steps, or that nears the slab's next image, counts as not leaving. One that is clear counts as leaving if it has energy to spare. That is its kinetic energy along the normal, less the binding that remains and the numerical drift of the total energy, of which a hot molecule, or one with atoms that weren't kicked, is charged only its rise's share. The binding comes from the slab and the fragment calculated apart, each neutral and as it stands. Kicks are tried until one that takes it off and one that doesn't lie within 6%. That assumes that a stronger kick never does less, which can fail where the atom runs into others or can take them with it. Where that seemed likely, a weaker kick was tried too.", "limits": "This is one site and one direction, and counts only the first flight. What leaves is taken to be neutral, and the electrons stay in their lowest state that was found. Their total spin is free to change, which a real flight may be too quick for, and would then cost more. There are no vibrations, which would spread the threshold, and no spin–orbit coupling, which would lower it for a heavy open-shell atom. It isn't the ion energy at which sputtering begins, since an ion passes on only part of its energy, and that has to be turned outwards.", "check_against_measurements": "Three thresholds in r²SCAN were checked against electron-beam damage. A threshold's largest part is the energy to free an atom, which was checked by 24 elements' cohesive energies, without zero-point or spin–orbit terms. In r²SCAN those are a mean of 0.36 eV (6%) off, and the differences between elements 0.51 eV (25%), of which 94% have the right sign. The three thresholds meet the marks that were set beforehand, but those differences miss theirs, of 20%, so a comparison between elemental solids is rough. Its bonds to other elements weren't checked.", "slab": "Mo₅₆F, over 79 Å². The slab was cut from the bulk crystal, with 7 atomic layers. The lowest 2 are held at the bulk's places. The modified layer is the lowest, in r²SCAN+rVV10 in our DFT code, of those that learned potentials proposed after 4,540 trial structures. A plasma leaves a layer that is less ordered, and often thicker. Its lattice is r²SCAN+rVV10's, from our DFT code. Its free atoms were relaxed in r²SCAN in VASP, to a largest force of 0.03 eV/Å.", "threshold_in_r²SCAN": {"eV": 5.62, "between_eV": [5.466, 5.767], "found": "where the spare energy vanishes, by interpolation", "the_F_leaves_just_above_it_as": "F", "ratio_to_the_frozen_removal_energy": 1.02}, "doubts": ["Some of these results are doubtful; see the notes after them."], "the_kicked_atoms": {"about": "In r²SCAN, before the kick. Bonds are judged by distance, up to 1.25 times the covalent radii's sum, but none is counted between a compound's cations, and only one for an H on a non-metal. Bader's charges scatter by about 0.1 e between like atoms.", "kicked_mass_Da": 19.0, "depth_of_the_F_under_the_highest_atom_Å": 0.0, "bonds_to_the_rest_Å": {"F–Mo": [2.14, 2.14]}, "Bader_charges_e": {"the_kicked_F": -0.7, "mean_of_the_atoms_that_hold_it": {"Mo": 0.26}}}, "frozen_removal_energy": {"about": "The energy to take the kicked atoms far away with every atom frozen, theirs and the slab's, as single points on the r²SCAN structure. The slab and the free atoms are each neutral, and each the lowest that a few starting spins led to. The other methods start from r²SCAN's electronic states, and only rVV10 has long-range dispersion. Nothing relaxes, so it's more than a desorption energy.", "eV": {"r²SCAN": 5.52, "r²SCAN+rVV10": 5.57, "PBEsol": 5.8, "RPBE": 5.14}, "the_methods": "agree that it costs energy", "spread_eV": 0.66, "spread_%_of_r²SCAN's": 12.0, "moments_in_r²SCAN_μB": {"free F": 1, "the slab that is left": 0.0}}, "trials_in_r²SCAN": [{"kick_eV": 5.466, "outcome": "F comes clear, but would fall back", "after_fs": 60, "steps_calculated": 32, "highest_rise_Å": 2.84, "kinetic_energy_along_the_normal_eV": 1.02, "binding_that_remains_eV": 1.21, "spare_eV": -0.16, "gained_by_changes_of_spin_state_eV": 0.02, "drift_of_the_total_energy_%_of_the_kick": -0.5}, {"kick_eV": 5.767, "outcome": "F leaves", "after_fs": 55, "steps_calculated": 32, "highest_rise_Å": 2.85, "kinetic_energy_along_the_normal_eV": 1.36, "binding_that_remains_eV": 1.2, "spare_eV": 0.15, "gained_by_changes_of_spin_state_eV": 0.02, "drift_of_the_total_energy_%_of_the_kick": 0.2}, {"kick_eV": 8.028, "outcome": "F leaves", "after_fs": 38, "steps_calculated": 31, "highest_rise_Å": 2.77, "kinetic_energy_along_the_normal_eV": 3.67, "binding_that_remains_eV": 1.21, "spare_eV": 2.45, "gained_by_changes_of_spin_state_eV": 0.01, "drift_of_the_total_energy_%_of_the_kick": 0.1}], "the_slowest_flight_that_left": {"about": "In r²SCAN, after the kick of 5.767 eV. The rise, the kinetic energy and the pull are along the normal, for the centre of mass of the kicked atoms with any ligands that hung on them, less any that have broken away. Their moment is that within the PAW spheres, which hold only part of it.", "columns": ["fs", "rise_Å", "kinetic_energy_eV", "the_cell's_potential_energy_eV", "pull_back_eV_per_Å", "moment_μB"], "rows": [[7.25, 0.54, 4.79, 0.98, 2.68, 0.0], [15.54, 1.07, 3.44, 2.32, 2.37, 0.0], [23.63, 1.51, 2.55, 3.19, 1.71, 0.0], [35.03, 2.04, 1.83, 3.91, 1.03, 0.0], [48.22, 2.58, 1.47, 4.28, 0.43, 0.34]], "hardest_pull_eV_per_Å": 2.68, "at_a_rise_of_Å": 0.54, "as_F_comes_clear": {"angle_from_the_normal_deg": 0, "kinetic_energy_of_its_sideways_motion_eV": 0.0, "kinetic_energy_of_the_slab_eV": 0.04, "largest_move_of_an_atom_of_the_slab_Å": 0.06}}, "least_energy_of_a_particle_that_could_give_the_kick": {"about": "By the kinematics of one elastic head-on collision, from the r²SCAN threshold. They hold only for one direct hit from behind the atom, as by an electron that has crossed a thin foil, and aren't thresholds for a plasma's ions.", "an_ion_eV": {"He": 9.77, "Ne": 5.62, "Ar": 6.43, "Kr": 9.33, "Xe": 12.7}, "an_electron_keV": 46.5}, "tests_of_the_method": {"The frozen removal energy in r²SCAN on a shifted 4×4 mesh": {"eV": 5.52, "difference_eV": 0.0, "difference_%": 0.0}}, "structure": {"about": "In Å, with atoms counted from 0.", "cell": [[8.893, 0.0, 0.0], [0.0, 8.893, 0.0], [0.0, 0.0, 25.0]], "symbols": ["Mo", "Mo", "Mo", "Mo", "Mo", "Mo", "Mo", "Mo", "Mo", "Mo", "Mo", "Mo", "Mo", "Mo", "Mo", "Mo", "Mo", "Mo", "Mo", "Mo", "Mo", "Mo", "Mo", "Mo", "Mo", "Mo", "Mo", "Mo", "Mo", "Mo", "Mo", "Mo", "Mo", "Mo", "Mo", "Mo", "Mo", "Mo", "Mo", "Mo", "Mo", "Mo", "Mo", "Mo", "Mo", "Mo", "Mo", "Mo", "Mo", "Mo", "Mo", "Mo", "Mo", "Mo", "Mo", "Mo", "F"], "positions": [[0.0, 2.223, 2.0], [2.223, 4.446, 2.0], [0.0, 6.67, 2.0], [2.223, 0.0, 2.0], [4.446, 2.223, 2.0], [6.67, 4.446, 2.0], [4.446, 6.67, 2.0], [6.67, 0.0, 2.0], [0.0, 0.0, 3.572], [2.223, 2.223, 3.572], [0.0, 4.446, 3.572], [2.223, 6.67, 3.572], [4.446, 0.0, 3.572], [6.67, 2.223, 3.572], [4.446, 4.446, 3.572], [6.67, 6.67, 3.572], [0.001, 6.677, 5.117], [2.224, -0.003, 5.125], [-0.001, 2.226, 5.117], [2.223, 4.441, 5.116], [4.446, 6.673, 5.125], [6.668, -0.007, 5.117], [4.446, 2.229, 5.116], [6.671, 4.444, 5.117], [-0.002, 4.444, 6.707], [2.221, 6.669, 6.701], [-0.002, 0.0, 6.706], [2.223, 2.224, 6.703], [4.447, 4.445, 6.703], [6.671, 6.669, 6.706], [4.449, 0.001, 6.701], [6.671, 2.225, 6.707], [0.004, 2.22, 8.259], [2.224, 4.445, 8.247], [0.0, 6.67, 8.257], [2.222, 0.002, 8.269], [4.445, 2.224, 8.247], [6.665, 4.449, 8.259], [4.448, 6.668, 8.269], [6.67, 0.0, 8.257], [-0.004, 0.039, 9.859], [2.227, 2.214, 9.85], [0.006, 4.446, 9.829], [2.214, 6.654, 9.843], [4.455, 0.015, 9.844], [6.664, 2.224, 9.829], [4.442, 4.455, 9.85], [6.673, 6.631, 9.859], [0.013, 6.961, 11.272], [2.266, -0.258, 11.285], [-0.072, 2.528, 11.358], [2.261, 4.194, 11.273], [4.404, 6.928, 11.285], [6.657, -0.291, 11.272], [4.408, 2.476, 11.272], [6.741, 4.141, 11.358], [-1.111, 3.334, 13.05]], "held_atoms": [0, 1, 2, 3, 4, 5, 6, 7, 8, 9, 10, 11, 12, 13, 14, 15], "kicked_atoms": [56], "direction_of_the_kick": [0, 0, 1], "moves_of_over_0.2_Å_by_the_end_of_the_trial_at_5.767_eV": {"F 56": [0.0, 0.0, 2.85]}}, "notes_on_the_results": {"doubts": ["At 5.466 eV much binding remained where the trajectory stopped, 1.21 eV (22% of the kick). That usually means that the fragment still shares charge with the slab, which r²SCAN exaggerates. Any further loss to the slab is neglected.", "At 5.767 eV much binding remained where the trajectory stopped, 1.20 eV (21% of the kick). That usually means that the fragment still shares charge with the slab, which r²SCAN exaggerates. Any further loss to the slab is neglected."]}, "run_times": ["r²SCAN relaxation in VASP (57 atoms): 2,707 s on 32 vCPUs (AMD EPYC).", "single point in VASP (r²SCAN), 7 runs (56 to 57 atoms): 206 to 1,024 s each on 32 vCPUs (AMD EPYC, Intel Xeon).", "single points of a free atom or molecule in VASP, in several spin states (r²SCAN) (1 atoms): 45 s on 16 vCPUs (AMD EPYC).", "a leg of a r²SCAN trajectory in VASP, 6 runs (57 atoms): 2,909 to 4,707 s each on 32 vCPUs (AMD EPYC, Intel Xeon).", "single points in VASP (r²SCAN, r²SCAN+rVV10, PBEsol, RPBE), 2 runs (56 to 57 atoms): 252 to 440 s each on 32 vCPUs (AMD EPYC).", "single points of a free atom or molecule in VASP, in several spin states (r²SCAN, r²SCAN+rVV10, PBEsol, RPBE) (1 atoms): 59 s on 16 vCPUs (AMD EPYC).", "r²SCAN single point in VASP, with Bader's charges by critic2 (57 atoms): 177 s on 32 vCPUs (AMD EPYC)."]}